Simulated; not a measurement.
{"formula": "Ba3ZnB5O10(PO4)", "space_group": "Pmn2_1", "property": "electronic permittivity and Born charges", "method": {"name": "HSE06 perturbation theory, with the ions held, on the structure from r²SCAN", "program": "dft", "known_error": "In our tests of HSE06 on 19 crystals without moments, the electronic permittivity was typically 2% from the measured one, and at worst 35% too low."}, "notes": ["The indices and the reflectance, at normal incidence, hold well below the gap and above the vibrations, and the polarisability is by Clausius and Mossotti's relation. A single permittivity is a mean over directions, and the single index and the reflectance follow from the mean electronic permittivity. The principal indices are listed lowest first, and the birefringence is their spread.", "Tensors have x along a and y in the plane of a and b, and a Born tensor is that of the atom at its site's listed position, with a row for each direction of the field. An element's sites are numbered in the structure's order.", "The structure's stability wasn't tested in HSE06.", "The remaining notes are on the crystal's structure and ground state.", "The gap in r²SCAN is typically 20 to 30% too narrow, by our tests."], "values": {"electronic_permittivity": 2.79, "refractive_index": 1.67, "principal_refractive_indices": [1.653, 1.672, 1.688], "birefringence": 0.035, "reflectance_below_the_gap": 0.063, "electronic_polarisability_Å3_per_formula_unit": 27.0, "electronic_permittivity_tensor": [[2.85, 0, 0], [0, 2.8, 0], [0, 0, 2.73]], "born_charges_e": [{"site": "Ba1", "mean": 2.71, "tensor": [[2.67, 0, 0], [0, 3.05, -0.09], [0, -0.15, 2.4]]}, {"site": "Ba2", "mean": 2.68, "tensor": [[2.93, -0.16, 0.18], [-0.07, 2.53, 0.17], [0.17, 0.09, 2.59]]}, {"site": "Zn", "mean": 2.16, "tensor": [[1.97, 0, 0], [0, 2.43, -0.12], [0, 0.18, 2.08]]}, {"site": "B1", "mean": 2.07, "tensor": [[2.57, 0, 0], [0, 2.73, 0.15], [0, -0.04, 0.9]]}, {"site": "B2", "mean": 2.55, "tensor": [[2.59, 0.26, -0.21], [0.1, 2.39, 0.08], [0.02, -0.16, 2.68]]}, {"site": "B3", "mean": 2.09, "tensor": [[2.23, -0.78, 0.43], [-0.62, 1.97, 0.84], [0.56, 0.69, 2.06]]}, {"site": "P", "mean": 3.17, "tensor": [[3.18, 0, 0], [0, 3.02, -0.04], [0, -0.13, 3.31]]}, {"site": "O1", "mean": -1.87, "tensor": [[-1.59, 0, 0], [0, -2.34, 0.4], [0, 0.48, -1.68]]}, {"site": "O2", "mean": -1.77, "tensor": [[-1.46, 0, 0], [0, -2.33, 0.22], [0, 0.22, -1.51]]}, {"site": "O3", "mean": -1.78, "tensor": [[-1.67, 0, 0], [0, -1.29, -0.38], [0, -0.38, -2.39]]}, {"site": "O4", "mean": -1.77, "tensor": [[-2.41, 0, 0], [0, -1.62, -0.38], [0, -0.38, -1.27]]}, {"site": "O5", "mean": -1.74, "tensor": [[-1.85, -0.45, 0.02], [-0.39, -2.23, -0.15], [0.05, -0.06, -1.15]]}, {"site": "O6", "mean": -1.79, "tensor": [[-2.06, -0.2, -0.14], [-0.25, -1.8, -0.12], [-0.13, -0.09, -1.5]]}, {"site": "O7", "mean": -1.73, "tensor": [[-1.98, 0.54, 0.03], [0.43, -1.87, -0.09], [0.02, -0.11, -1.33]]}, {"site": "O8", "mean": -1.75, "tensor": [[-1.83, 0.06, 0.63], [0.04, -1.22, 0.3], [0.64, 0.31, -2.2]]}, {"site": "O9", "mean": -1.77, "tensor": [[-1.65, -0.12, -0.46], [-0.15, -1.61, -0.61], [-0.5, -0.53, -2.06]]}]}, "measured": ["Measured: size of the birefringence 0.033 (single crystal, at 1064 nm, minimum deviation)."], "structure": {"cell": {"a": 10.372, "b": 7.083, "c": 8.222}, "sites": [["Ba", "2a", 0, 0.0286, 0], ["Ba", "4b", 0.2305, 0.4357, 0.2133], ["Zn", "2a", 0, 0.2406, 0.6081], ["B", "2a", 0, 0.5927, 0.4352], ["B", "4b", 0.1224, 0.8989, 0.4503], ["B", "4b", 0.2377, 0.0523, 0.7006], ["P", "2a", 0, 0.5663, 0.9362], ["O", "2a", 0, 0.3895, 0.0456], ["O", "2a", 0, 0.4025, 0.4178], ["O", "2a", 0, 0.5208, 0.7536], ["O", "2a", 0, 0.9708, 0.5102], ["O", "4b", 0.1157, 0.689, 0.4334], ["O", "4b", 0.1231, 0.6812, 0.9762], ["O", "4b", 0.1538, 0.1898, 0.7386], ["O", "4b", 0.1538, 0.9878, 0.2929], ["O", "4b", 0.2276, 0.9303, 0.5688]], "relaxed_in": "r²SCAN", "starting_structure": "a calculated one from the Materials Project"}, "ground_state": {"method": "r²SCAN", "program": "dft", "energy_above_hull_meV_per_atom": 0, "magnetic_order": "none"}, "run_times": {"this_property": ["HSE06 single point (48 atoms, 4 k-points): 16 s on 16 vCPUs (AMD EPYC).", "HSE06 DFPT permittivity and Born charges with their ground state (48 atoms, 4 k-points, further k-points of its own for the field's response): 2.1 min on 16 vCPUs (AMD EPYC).", "Together these used 37 vCPU-minutes."]}}